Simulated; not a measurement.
{"formula": "Cs3RbMg2Br8", "space_group": "P-3m1", "property": "relaxed structure and formation energy", "method": {"name": "r²SCAN+rVV10", "program": "dft"}, "notes": ["A learned potential took the relaxation's first steps, and DFT finished it. No distortion of lower symmetry was looked for, except any that an order of spins or orbitals brings, so the crystal may be unstable against one.", "The hull is built from a list of measured and predicted phases of these elements, in the same method. Most of those were relaxed by a learned potential and then loosely by DFT, which in a few left the potential's cell as it was.", "A label such as Cs1 counts that element's sites, in the structure's order.", "The formation energy is relative to bcc Cs, bcc Rb, hcp Mg and solid Br₂.", "Our list of phases has no other structure of this formula, so none was compared.", "The gap of a halide in r²SCAN+rVV10 is typically 25 to 35% too narrow, by our tests."], "values": {"formation_energy_eV_per_atom": -1.861, "energy_above_hull_meV_per_atom": 80, "cohesive_energy_eV_per_atom": 3.19, "band_gap_eV": 4.77, "gap_is_direct": true, "least_direct_gap_eV": 4.77, "density_g_per_cm3": 3.46, "volume_Å3_per_atom": 40.22, "magnetic_order": "none", "dimensions_of_bonding": 3, "is_polar": false, "nearest_neighbours_Å": {"Mg–Br": 2.43, "Rb–Br": 3.18, "Cs–Br": 3.42}, "neighbours": {"Cs1": "6 Br at 3.81 Å", "Cs2": "10 Br (1 at 3.42, 3 at 3.98 and 6 at 4.10 Å)", "Rb": "6 Br at 3.18 Å [RbBr₆ octahedron, angles 80 to 100°]", "Mg": "4 Br (1 at 2.43 and 3 at 2.49 Å) [MgBr₄ tetrahedron, angles 102 to 116°]", "Br1": "1 Mg at 2.43 Å and 1 Cs at 3.42 Å", "Br2": "1 Mg at 2.49 Å, 1 Rb at 3.18 Å and 4 Cs (1 at 3.81, 1 at 3.98 and 2 at 4.10 Å)"}, "lowest_mixture_of_other_formulas": [{"formula": "CsMgBr3", "space_group": "P6_3/mmc", "share_of_atoms": 0.714, "formation_energy_eV_per_atom": -1.908, "structure_is_from": "the Materials Project"}, {"formula": "CsBr", "space_group": "Pm-3m", "share_of_atoms": 0.143, "formation_energy_eV_per_atom": -2.06, "structure_is_from": "the Materials Project"}, {"formula": "RbBr", "space_group": "Pm-3m", "share_of_atoms": 0.143, "formation_energy_eV_per_atom": -1.985, "structure_is_from": "the Materials Project"}], "energy_above_that_mixture_meV_per_atom": 80}, "structure": {"cell": {"a": 7.968, "c": 10.24}, "sites": [["Cs", "1a", 0, 0, 0], ["Cs", "2d", "1/3", "2/3", 0.3864], ["Rb", "1b", 0, 0, 0.5], ["Mg", "2d", "1/3", "2/3", 0.8149], ["Br", "2d", "1/3", "2/3", 0.0521], ["Br", "6i", 0.1713, 0.8287, 0.7083]], "relaxed_in": "r²SCAN+rVV10", "before_relaxation": {"source": "a calculated one from the Alexandria database", "space_group": "P-3m1", "cell": {"a": 8.384, "c": 10.353}, "sites": [["Cs", "1a", 0, 0, 0], ["Cs", "2d", "1/3", "2/3", 0.3768], ["Rb", "1b", 0, 0, 0.5], ["Mg", "2d", "1/3", "2/3", 0.8004], ["Br", "2d", "1/3", "2/3", 0.0388], ["Br", "6i", 0.1746, 0.8254, 0.7029]]}}, "notes_on_the_results": {"notes": ["The RbBr in the mixture lies 3 meV per atom below its usual form, which is in space group Fm-3m (COD 9009737).", "No moments survive from a start with parallel spins.", "The band gap is direct, at Γ."], "on_the_method": {"known_error": "On compounds with a large volume per atom in our tests, it missed measured formation enthalpies by 0.06 eV per atom and volumes by 1.7% on average. Its competing phases and elements may have used any of our builds. Put on one zero, their energies agreed within 0.13 meV per atom in nine of ten, but about one magnetic run in fifty ended in another state."}}, "run_times": {"relaxation_and_ground_state": ["The learned potential PET-MAD, first guess at the structure, which DFT may not use (14 atoms): 18 s on 4 vCPUs (Intel Xeon).", "r²SCAN+rVV10 single point (14 atoms, 18 k-points, spin-polarised): 24 s on 4 vCPUs (Intel Xeon).", "r²SCAN+rVV10 relaxation (14 atoms, 18 k-points, 7 steps): 28 s on 4 vCPUs (Intel Xeon).", "r²SCAN+rVV10 relaxation (14 atoms, 100 k-points, 2 steps): 12 s on 16 vCPUs (AMD EPYC).", "r²SCAN+rVV10 single point with band energies (14 atoms, 18 k-points, bands at 29 k-points): 6 s on 16 vCPUs (Intel Xeon).", "r²SCAN+rVV10 single point with band energies (14 atoms, 18 k-points, bands at 3 k-points): 15 s on 4 vCPUs (Intel Xeon).", "Together these used 10 vCPU-minutes."]}}